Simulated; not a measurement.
{"formula": "TiO(IO3)2", "space_group": "Cmc2_1", "property": "piezoelectric response", "method": {"name": "r²SCAN+rVV10, from the Berry phases and stresses of strained cells, the Born charges and the vibrations at Γ, at 0 K, with the response to a field in r²SCAN", "program": "dft", "known_error": "In our tests of r²SCAN on three crystals like wurtzite, d₃₃ was 2 to 20% from the measured one, and a soft crystal's coefficients, or those whose electrons' and atoms' parts largely cancel, can be much further off."}, "notes": ["The coefficients are the independent ones of one domain, in Voigt's notation, with x along a and y in the plane of a and b. e is for a held strain, and d for a free crystal. Both change sign in the inverted crystal.", "The values leave out spin–orbit coupling.", "The remaining notes are on the crystal's structure and ground state.", "The gap in r²SCAN+rVV10 is typically 20 to 30% too narrow, by our tests."], "caution": "Some of these results are doubtful; see the notes after them.", "structure": {"cell": {"a": 10.173, "b": 8.062, "c": 7.186}, "sites": [["Ti", "4a", 0, 0.0054, 0], ["I", "8b", 0.2416, 0.3062, 0.2344], ["O", "4a", 0, 0.0752, 0.2328], ["O", "8b", 0.1369, 0.1678, 0.5429], ["O", "8b", 0.1378, 0.1701, 0.9266], ["O", "8b", 0.1695, 0.4918, 0.7356]], "relaxed_in": "r²SCAN+rVV10", "starting_structure": "a calculated one from the Materials Project"}, "values": {"largest_longitudinal_e_C_per_m2": 2.16, "largest_longitudinal_d_pC_per_N": 13.9, "largest_shear_d_pC_per_N": 10.1, "size_of_hydrostatic_d_pC_per_N": 15.9, "largest_longitudinal_g_mV_m_per_N": 60.3, "largest_thickness_coupling_k2_percent": 13.1, "largest_shear_thickness_coupling_k2_percent": 2.0, "largest_clamped_film_e31f_C_per_m2": 0.54, "largest_harvesting_figure_GPa": 2.4, "e_C_per_m2": {"e15": 0.13, "e24": 0.05, "e31": 0.25, "e32": 0.18, "e33": 2.16}, "d_pC_per_N": {"d15": 2.8, "d24": 1.3, "d31": 0.1, "d32": 1.9, "d33": 13.9}, "elastic_constants_GPa": {"C11": 94.0, "C12": 16.6, "C13": 14.9, "C22": 66.1, "C23": 3.6, "C33": 155, "C44": 39.0, "C55": 46.6, "C66": 38.5}}, "ground_state": {"method": "r²SCAN+rVV10", "program": "dft", "energy_above_hull_meV_per_atom": 8, "magnetic_order": "none"}, "notes_on_the_results": {"notes": ["The longitudinal e is largest in size along c, at +2.16 C/m². Of that, −0.05 comes from the electrons with the atoms held, and +2.21 from the atoms' shifts, to which the vibration at 532 cm⁻¹ (92% O, by kinetic energy) gives +1.58.", "A plate's most nearly longitudinal thickness vibration has a coupling k² of up to 13.1%, with the plate's normal along c. Along it, the static permittivity with the cell held is 22.6, and the stiffness against stretching is 155 GPa. A shear thickness vibration's k² is up to 2.0%, with the normal along (x, y, z) = (0.78, 0.00, 0.63). Its motion is along (x, y, z) = (0.80, 0.00, −0.60), with an e of 0.40 C/m² in size and a stiffness at zero field of 51.5 GPa. The static permittivity along that normal is 17.6.", "In a film that its substrate holds in the plane, the transverse coefficient e₃₁,f, which is the charge on its faces for a stretch in the plane, is up to 0.54 C/m² in size, with the film's normal along (x, y, z) = (0.00, 0.88, 0.48). With that normal, e₃₁,f is +0.54 C/m² for a stretch along (x, y, z) = (0.00, −0.48, 0.88), against +0.07 for one across that. Of the +0.54, −0.02 comes from the electrons with the atoms held, and +0.56 from the atoms' shifts, to which the vibration at 532 cm⁻¹ (92% O, by kinetic energy) gives +0.47. The harvesting figure e₃₁,f²/ε is up to 2.4 GPa, with the normal along (x, y, z) = (0.00, 0.91, 0.42), where e₃₁,f is 0.53 C/m² in size and the film's relative permittivity is 13.1.", "In size, the largest longitudinal d is 13.9 pC/N, along c. The largest voltage coefficient g of a plate with electrodes on its faces, which is d over the free crystal's permittivity, both along its normal, is 60.3 mV m/N, along c. The largest shear coefficient of any cut is 10.1 pC/N in size, with the field along (x, y, z) = (0.61, 0.00, 0.79), and the shear in a plane that contains the field. The hydrostatic coefficient, which is the polarisation that an equal pressure on all sides gives, is 15.9 pC/N in size. For a field along the polar axis, in whichever sense gives the larger result, the least of the three principal strain coefficients is 0.1 pC/N. That is no further from zero than its error of 0.8 pC/N, so its sign isn't settled.", "Without the outer atoms of its molecular groups or complex anions, the crystal is within 0.2 Å of having an inversion centre. So the effect rests on the orientation that those have here."]}, "run_times": {"this_property": ["r²SCAN+rVV10 finite-difference Γ-point phonons with their ground state (20 atoms, 60 k-points): 5.1 min on 16 vCPUs (Intel Xeon).", "r²SCAN DFPT permittivity and Born charges with their ground state (20 atoms, 60 k-points, further k-points of its own for the field's response): 39 s on 16 vCPUs (AMD EPYC).", "r²SCAN+rVV10 single point with Berry-phase polarisation (20 atoms, 4×4×4 k-mesh): 29 s on 4 vCPUs (Intel Xeon).", "r²SCAN+rVV10 single point with Berry-phase polarisation, 6 runs (20 atoms, 4×4×4 k-mesh): 7 to 21 s each on 16 vCPUs, summing to 76 s.", "Together these used 1.9 vCPU-hours."]}}